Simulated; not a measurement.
{"formula": "SrTiO3", "space_group": "I4/mcm", "property": "Bader charges", "method": {"name": "r²SCAN, with Bader's analysis of the density", "program": "our DFT code", "known_error": "In our tests on over 100 crystals, our DFT code's and VASP's mean charges of an element differed by 0.01 e in the median, and by about 0.3 e at most, in perchlorates, where our DFT code's match a calculation with all the electrons."}, "notes": ["A Bader charge is not an oxidation state: in a salt it's usually smaller, and in an alloy it also counts how the atoms share the space.", "Our own script averages the atoms' charges, and gives any maximum of the density on a bond between two like atoms of a non-metal or metalloid to those atoms.", "The remaining notes are on the crystal's structure and ground state.", "The gap in r²SCAN is typically 20 to 30% too narrow, by our tests."], "structure": {"cell": {"a": 5.518, "c": 7.827}, "sites": [["Sr", "4b", 0, 0.5, 0.25], ["Ti", "4c", 0, 0, 0], ["O", "4a", 0, 0, 0.25], ["O", "8h", 0.2333, 0.7333, 0]], "relaxed_in": "r²SCAN", "starting_structure": "a calculated one from the Open Quantum Materials Database"}, "values": {"mean_charges_e": {"Sr": 1.63, "Ti": 2.34, "O": -1.32}, "mean_basin_volumes_Å3": {"Sr": 15.4, "Ti": 6.7, "O": 12.5}}, "ground_state": {"method": "r²SCAN", "program": "our DFT code", "energy_above_hull_meV_per_atom": 0, "magnetic_order": "none"}, "notes_on_the_results": {"notes": ["The remaining notes are on the crystal's structure and ground state.", "The crystal's relaxation began in space group Cmcm with 20 atoms in the primitive cell, and ended within 0.03 Å of the higher symmetry of space group I4/mcm."]}, "run_times": {"this_property": ["Our DFT code, r²SCAN single point with Bader charges (10 atoms, 7×7×7 k-mesh): 13 s on 4 vCPUs (AMD EPYC)."]}}